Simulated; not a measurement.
{"formula": "Mn3Ni2Si", "space_group": "Fd-3m", "property": "magnetic moments under pressure", "method": {"name": "r²SCAN, from cells of slightly less and more volume with the shape and atoms relaxed, at 0 K", "program": "dft", "known_error": "In our tests of r²SCAN on three strongly magnetic metals, the net moment's fall with pressure was within 12% of the measured one in two of them, but three times too small in YFe₂, and in 29 crystals whose d ln m/d ln V was 1 or more, another meta-GGA found no magnetic order in half, and typically differed by a factor of two in the rest."}, "notes": ["r²SCAN can give V, Cr or Mn moments that are too large, or that the real metal lacks, and may then make it far too soft. In one test, on ten metals in which a third or more of the atoms were of those elements and had at least 1 μB, three bulk moduli were 24 to 43% below the measured ones, and the rest within 18%.", "The remaining notes are on the crystal's structure and ground state.", "r²SCAN can give a metal moments that are too large, or that the real one lacks, and can choose the wrong order.", "r²SCAN's large moments on Mn made several metals' volumes over 5% too large in our tests."], "caution": "The crystal's structure or ground state is in some doubt; see the notes after the results.", "values": {"log_moment_slope_with_log_volume": 0.62, "hydrostatic_bulk_modulus_GPa": 135}, "structure": {"origin_choice": 2, "cell": {"a": 10.677}, "sites": [["Mn", "48f", 0.4353, 0.125, 0.125], ["Ni", "32e", 0.209, 0.209, 0.209], ["Si", "16c", 0, 0, 0]], "relaxed_in": "r²SCAN", "starting_structure": "a calculated one from the Materials Project"}, "ground_state": {"method": "r²SCAN", "program": "dft", "energy_above_hull_meV_per_atom": 0, "magnetic_order": "ferrimagnetic", "kind_of_order_is_decided_in_this_method": false}, "notes_on_the_results": {"notes": ["With 2% less and more volume (steps of 0.02 in ln V), and the shape and atoms relaxed, in the same magnetic order, the pressure changes by +2.82 and −2.58 GPa, which is a bulk modulus of 135 GPa.", "The integral of the spin density's size, which is 2.12 μB per atom, changes by −1.26% when squeezed and by +1.22% when stretched, so d ln m/d ln V is 0.62. The net moment changes by −0.027 and +0.026 μB per formula unit.", "The remaining notes are on the crystal's structure and ground state.", "The magnetic order is undecided, since the lowest states are too close to rank with confidence.", "In its magnetic order, a distortion strains the crystal by up to 0.6% and shifts atoms by up to 0.06 Å, which is averaged out in the structure that is given."]}, "run_times": {"this_property": ["r²SCAN relaxation in a fixed cell, 5 runs (24 atoms, 7×7×7 k-mesh, spin-polarised): from 41 s (1 step) to 99 s (4 steps) on 16 vCPUs (AMD EPYC), summing to 6.6 min."]}}